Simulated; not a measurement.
{"formula": "K3Ag2Cl6", "space_group": "I4/mmm", "property": "Bader charges", "method": {"name": "r²SCAN+rVV10, with Bader's analysis of the density", "program": "our DFT code", "known_error": "In our tests on over 100 crystals, our DFT code's and VASP's mean charges of an element differed by 0.01 e in the median, and by about 0.3 e at most, in perchlorates, where our DFT code's match a calculation with all the electrons."}, "notes": ["Sites are numbered by element in the order of the structure's list, and are given only where an element's atoms differ by 0.05 e or more.", "A Bader charge is not an oxidation state: in a salt it's usually smaller, and in an alloy it also counts how the atoms share the space.", "Our own script averages the atoms' charges, and gives any maximum of the density on a bond between two like atoms of a non-metal or metalloid to those atoms.", "Electrons between the atoms, as in an electride, count as an atom's unless the density has a maximum there."], "caution": "The crystal's structure or ground state is in some doubt; see the notes after the results.", "structure": {"cell": {"a": 4.949, "c": 24.847}, "sites": [["K", "2a", 0, 0, 0], ["K", "4e", 0, 0, 0.1797], ["Ag", "4e", 0, 0, 0.4075], ["Cl", "4e", 0, 0, 0.3016], ["Cl", "8g", 0, 0.5, 0.079]], "relaxed_in": "r²SCAN+rVV10", "starting_structure": "a calculated one from the Alexandria database"}, "values": {"mean_charges_e": {"K": 0.88, "Ag": 0.71, "Cl": -0.68}, "charges_of_unlike_sites_e": {"Cl1": -0.79, "Cl2": -0.62}, "mean_basin_volumes_Å3": {"K": 22.2, "Ag": 19.5, "Cl": 32.6}}, "ground_state": {"method": "r²SCAN+rVV10", "program": "our DFT code", "energy_above_hull_meV_per_atom": 21, "magnetic_order": "none"}, "notes_on_the_results": {"notes": ["The remaining notes are on the crystal's structure and ground state.", "By the formula's charges, there are holes on its Ag or its anions, which r²SCAN+rVV10 may spread too far. So the real crystal may have moments or a gap, as most other salts with such holes do in our calculations."]}, "run_times": {"this_property": ["Our DFT code, r²SCAN+rVV10 single point with Bader charges (11 atoms, 288 k-points): 31 s on 4 vCPUs (Intel Xeon)."]}}